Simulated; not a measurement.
{"formula": "Zr4Ti2C3S3", "space_group": "C2/c", "property": "Bader charges", "method": {"name": "r²SCAN, with Bader's analysis of the density", "program": "our DFT code", "known_error": "In our tests on over 100 crystals, our DFT code's and VASP's mean charges of an element differed by 0.01 e in the median, and by about 0.3 e at most, in perchlorates, where our DFT code's match a calculation with all the electrons."}, "notes": ["A Bader charge is not an oxidation state: in a salt it's usually smaller, and in an alloy it also counts how the atoms share the space.", "Our own script averages the atoms' charges, and gives any maximum of the density on a bond between two like atoms of a non-metal or metalloid to those atoms.", "Electrons between the atoms, as in an electride, count as an atom's unless the density has a maximum there."], "values": {"mean_charges_e": {"Zr": 1.83, "Ti": 1.63, "C": -2.16, "S": -1.37}, "mean_basin_volumes_Å3": {"Zr": 12.4, "Ti": 9.4, "C": 14.7, "S": 20.8}}, "structure": {"cell": {"a": 10.081, "b": 5.818, "c": 12.377, "beta": 105.71}, "sites": [["Zr", "8f", 0.1174, 0.0828, 0.1023], ["Zr", "8f", 0.2157, 0.083, 0.3977], ["Ti", "8f", 0.0519, 0.4169, 0.9064], ["C", "4c", 0.25, 0.25, 0], ["C", "8f", 0.0803, 0.2591, 0.5], ["S", "4e", 0, 0.9, 0.25], ["S", "8f", 0.1584, 0.4245, 0.2495]], "relaxed_in": "r²SCAN", "starting_structure": "a calculated one from the Open Quantum Materials Database"}, "ground_state": {"method": "r²SCAN", "program": "our DFT code", "energy_above_hull_meV_per_atom": 36, "magnetic_order": "none"}, "run_times": {"this_property": ["Our DFT code, r²SCAN single point with Bader charges (24 atoms, 288 k-points): 22 s on 16 vCPUs (AMD EPYC)."]}}